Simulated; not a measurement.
{"formula": "Lu2CH2", "space_group": "P-3m1", "property": "orbital make-up of the electronic states", "method": {"name": "r²SCAN, with Löwdin's projections of the states", "program": "our DFT code", "known_error": "In our tests on 61 crystals, our DFT code and VASP agreed within 0.05 eV on a centre and 1 point on a share nine times in ten, but another choice of orbitals often changes a share by 10 to 60% of itself, and typically moves a centre by 0.1 eV, or by 0.3 for an early metal's d and 0.7 for a metal's p."}, "notes": ["Our DFT code projects the states on free atoms' orbitals, made orthogonal by Löwdin's method, and our own script averages over energy, so counts and shares are approximate.", "A shell's centre is the mean energy of the middle 80% of its filled states, over all its element's atoms, and its marks are the means around their 10% and 90% points. Its count includes its share of the bonds, so a formally empty shell has one too.", "Energies are from the Fermi level, and states are counted down to −12 eV, or −17 for Lu 5d and C 2p. A shell may have gaps between its marks, so its centre is a mean and needn't be a level. Weight in a distant band can pull a mark far out, and the centre too.", "Densities of states are of both spins, and are converged to about 5%, except beside narrow peaks and in dips. Those at the Fermi level are averaged over about 0.1 eV, so beside a steep edge they take in its tail.", "The rest of the states lies in shells that aren't named, such as most elements' outer s, or in no orbital, as between the atoms. Most metals' empty p shells aren't projected on, so their neighbours' counts and shares take in part of that weight.", "The d shell of Lu is wide enough to take in part of the neighbours' states, so its weight in the filled states and at the Fermi level can be too high.", "r²SCAN puts Lu's filled 4f levels too high, so their centre is too shallow.", "These states are calculated without spin–orbit coupling, which would split Lu 4f."], "structure": {"cell": {"a": 3.535, "c": 5.762}, "sites": [["Lu", "2d", "1/3", "2/3", 0.2253], ["C", "1a", 0, 0, 0], ["H", "2d", "1/3", "2/3", 0.6098]], "relaxed_in": "r²SCAN", "starting_structure": "a calculated one, made by putting other elements into a structure from the Materials Project or the Crystallography Open Database and relaxing it with the learned potential PET-OMat"}, "values": {"filled_shells": {"Lu 5d": {"electrons_per_atom": 1.9, "centre_eV": null, "lower_mark_eV": null, "upper_mark_eV": -0.9}, "Lu 4f": {"electrons_per_atom": 14.0, "centre_eV": -3.9, "lower_mark_eV": -4.0, "upper_mark_eV": -3.8}, "C 2p": {"electrons_per_atom": 3.4, "centre_eV": -1.43, "lower_mark_eV": -3.2, "upper_mark_eV": -0.8}, "H 1s": {"electrons_per_atom": 1.2, "centre_eV": -4.71, "lower_mark_eV": -6.4, "upper_mark_eV": -2.2}}, "states_at_the_fermi_level_per_eV_per_atom": 0.081, "mean_states_per_eV_per_atom_in_ranges_from_the_fermi_level": {"−1.5 to 0 eV": 0.55, "−0.3 to 0 eV": 0.044, "0 to 0.3 eV": 0.14, "0 to 1.5 eV": 0.2}, "shares_at_the_fermi_level_percent": {"Lu 5d": 78, "C 2p": 9, "H 1s": 7, "Lu 4f": 1, "the rest": 5}, "states_at_the_fermi_level_per_eV_per_atom_of_its_element": {"Lu 5d": 0.16, "Lu 4f": 0.002, "C 2p": 0.037, "H 1s": 0.013}}, "ground_state": {"method": "r²SCAN", "program": "our DFT code", "energy_above_hull_meV_per_atom": 0, "magnetic_order": "none"}, "notes_on_the_results": {"notes": ["Part of Lu 5d lies far down, among the s bands, which pull its lower mark down to −8.2 eV, and can pull its centre too, which comes out at −3.10 eV, so neither is given as a value.", "Within 1.5 eV of the Fermi level the density of states, per eV and atom and averaged over about 0.1 eV, is highest (1.24) at −1.40 eV. It stays above half of that from −1.58 to −0.73 eV, which reaches beyond those 1.5 eV. Within 1.5 eV of the Fermi level it is lowest (0.029) at −0.25 eV."]}, "run_times": {"this_property": ["Our DFT code, r²SCAN single point with density of states (5 atoms, 864 k-points, 5,292-point k-mesh for the density of states): 14 s on 4 vCPUs (AMD EPYC)."]}}